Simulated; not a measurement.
{"series": "Core levels after a step on hydroxylated α-Al₂O₃(0001), with 15.3 bridging OH per nm²: MF₆ binds at O–H and loses F as HF", "what_changes": "the central atom M", "about": "These values are gathered from the members' own records, and the series may have further members that aren't given here. A pair of members is compared in the methods that have both. The methods disagree on it if two put it in opposite orders, each by more than any stated margin, and it's otherwise too close to tell if one is within that margin. Signs are counted likewise. A percentage is null where the mean size is within the margin. Agreement between methods doesn't show that they're right.", "quantities": [{"quantity": "F 1s binding energy from the clean face's vacuum level, in eV", "methods_and_checks": ["Plane-wave PAW DFT in VASP 6.6.1, as the difference of total energies with and without a core hole, corrected on a surface for the hole's periodic images. Each functional takes the same structure, which r²SCAN+rVV10 in our DFT code relaxed, mostly from a learned potential's proposal. Each element's binding energies are tied to one measured line, so the functionals' agreement on their size shows little, and it's their changes between members that test them. The runs have a frozen core, and on our test molecules r²SCAN's 2p shifts of Al, Si, P and S were on average 6 to 7% larger than all-electron PySCF's, by up to 0.6 eV, and some metals' were off by as large a share or more. A small shift whose initial- and final-state parts nearly cancel can be off by a larger one. A member with unlike atoms of an element gives the sort that its note names. Unless the quantity names an element, that atom can be of another element from one member to the next, as the one that binds comes first. Outside metals each face has its own zero, its vacuum level, so a change of binding energy between faces includes that of their potentials, and spectra wouldn't show it as it stands. Members can differ in their site and coverage, and their own records have the known errors."], "members": [{"member": "Mo", "note": "1s of F in F5Mo, bonded to Mo; the mean of 1 at 688.70 and 4 at 689.87 in r²SCAN; its own record has a doubt; its sort is unchecked against measurements. At least one line's energy was slow to settle, probably as electrons drifted into a level that the hole pulls down, so every functional's value may include some or all of that transfer. At least one line's values, but for PBEsol's, are from a second start, which stops sooner, with less transfer of electrons, and where a transfer is real the first may be the better.", "r²SCAN": 689.64, "HSE06": 689.68, "PBEsol": 689.58}, {"member": "W", "note": "1s of F in F5W, bonded to W; the mean of 1 at 688.93 and 4 at 689.94 in r²SCAN; its own record has a doubt; its sort is unchecked against measurements. At least one line's energy was slow to settle, probably as electrons drifted into a level that the hole pulls down, so every functional's value may include some or all of that transfer.", "r²SCAN": 689.74, "HSE06": 689.74, "PBEsol": 689.71}], "agreement": {"margin": 0.1, "all methods": {"on_each_member's_sign": {"agree": 2, "disagree": 0}, "on_each_pair's_order": {"agree": 0, "disagree": 0, "too_close_to_tell": 1}}, "HSE06 against r²SCAN": {"on_each_member's_sign": {"agree": 2, "disagree": 0}, "on_each_pair's_order": {"agree": 0, "disagree": 0, "too_close_to_tell": 1}, "mean_difference": 0.02, "mean_absolute_difference_as_percent_of_the_mean_size": 0.0, "mean_absolute_difference_in_changes_between_members_as_percent_of_their_mean_size": 40.0}, "PBEsol against r²SCAN": {"on_each_member's_sign": {"agree": 2, "disagree": 0}, "on_each_pair's_order": {"agree": 0, "disagree": 0, "too_close_to_tell": 1}, "mean_difference": -0.045, "mean_absolute_difference_as_percent_of_the_mean_size": 0.0, "mean_absolute_difference_in_changes_between_members_as_percent_of_their_mean_size": 30.0}}}, {"quantity": "shift from the substrate's own line, of a surface atom that the species has changed, in eV", "methods_and_checks": ["Plane-wave PAW DFT in VASP 6.6.1, as the difference of total energies with and without a core hole, corrected on a surface for the hole's periodic images. Each functional takes the same structure, which r²SCAN+rVV10 in our DFT code relaxed, mostly from a learned potential's proposal. Each element's binding energies are tied to one measured line, so the functionals' agreement on their size shows little, and it's their changes between members that test them. The runs have a frozen core, and on our test molecules r²SCAN's 2p shifts of Al, Si, P and S were on average 6 to 7% larger than all-electron PySCF's, by up to 0.6 eV, and some metals' were off by as large a share or more. A small shift whose initial- and final-state parts nearly cancel can be off by a larger one. A member with unlike atoms of an element gives the sort that its note names. Unless the quantity names an element, that atom can be of another element from one member to the next, as the one that binds comes first. Outside metals each face has its own zero, its vacuum level, so a change of binding energy between faces includes that of their potentials, and spectra wouldn't show it as it stands. Members can differ in their site and coverage, and their own records have the known errors."], "members": [{"member": "Mo", "note": "1s of surface O bonded to Al, and to Mo of the species; its own record has a doubt; its sort is unchecked against measurements. Its energy was slow to settle, probably as electrons drifted into a level that the hole pulls down, so every functional's value may include some or all of that transfer. Its values, but for PBEsol's, are from a second start, which stops sooner, with less transfer of electrons, and where a transfer is real the first may be the better.", "HSE06": 1.99, "PBEsol": 1.63}, {"member": "W", "note": "1s of surface O bonded to Al, and to W of the species; its sort is unchecked against measurements", "r²SCAN": 1.49, "HSE06": 1.62, "PBEsol": 1.41}]}]}